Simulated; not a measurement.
{"step": "NiCp(NO)* → Ni(Cp)* + NO*", "abbreviations": {"Cp": "cyclopentadienyl, C5H5"}, "face": "NiAl(100)", "about": "Part of a network of reactions for the thermal atomic layer deposition of NiAl on itself. The slab was cut from the crystal at rev-vdW-DF2's lattice (a = 2.881 Å), and is 8.6 Å thick, with its lowest 57% of atoms held and Al outermost. In rev-vdW-DF2 its surface energy is 26% above that of the lowest face that was tried, (110), at chemical potentials midway between those of the film's equilibria with its two neighbouring solids. In rev-vdW-DF2's tests of this slab with Cl, CO and an adatom, a finer k-mesh than the energies' moved an energy of adsorption by up to 0.02 eV (1.4%), a wider cell (where the site was the same) by 0.007 eV (0.4%), and more held layers by 0.03 eV (1.9%), where the percentages are of those energies' mean size.", "method": "Plane-wave PAW DFT in our DFT code. rev-vdW-DF2 made the structures and vibrations, from starts that learned potentials proposed, and r²SCAN+rVV10, optB88-vdW and RPBE are single points on those structures. optB88-vdW is close kin to rev-vdW-DF2, so their agreement shows little, and RPBE has no dispersion, so it binds large fragments too weakly. A star marks what is adsorbed. Each fragment is alone in its cell on a clean face, where a film that grows is crowded and rough. Energies are electronic, with no zero-point energy unless they say so. The slab is Al48Ni36, with its lowest 48 atoms held, in a cell of 1.00 nm² by 25 Å, with a dipole correction. Its k-mesh is 2×2 shifted for structures and 3×3 shifted for energies, which are extrapolated from a Gaussian smearing of 0.2 eV. Each energy had a search for lower electronic states. rev-vdW-DF2's also tested for a magnet, and the other methods have spin only where it found one. Wavenumbers are with the slab held still, so by the reduced mass the stretch of a bond to one of its atoms is too low, by up to about half where that atom is much the lighter. Reactants and products are each at their lowest found, and apart, from runs that aren't among those timed here. For a metal complex that any cycle doses, a whole silane, H2, O2, O3 and N2O, that is only among the forms in which it lands from the gas. Free molecules and solids were relaxed in rev-vdW-DF2 too, in cells and meshes of their own, and each method has one cutoff for them and the slab. Atoms count as bonded within 1.22 times the sum of their covalent radii plus 0.1 Å, and hollows of different stacking aren't told apart.", "search": "The learned potential PET-MAD began 18 scans and 40 guesses with the bonds half made, and refined the lowest, which it also tried at 24 other places. Another learned potential climbed from 32 copies of the lowest tops. DFT tried 1 of the lowest paths, and a lower one may exist. Moves between sites and conformers are taken to be faster than the step. One calculator jumped between all these structures, which is the likely cause of any warning on its trajectory's energy.", "known_errors": ["Against 15 barriers of small molecules on Ru, Rh, Ir and NiAl, derived from measurements (three are those of functionals that match molecular beams, one of them RPBE), the mean absolute error was 0.41 eV (46% of the mean size) in rev-vdW-DF2, 0.50 (55%) in r²SCAN+rVV10, 0.35 (39%) in optB88-vdW and 0.16 (18%) in RPBE. On average rev-vdW-DF2 put the 7 from the gas 0.56 eV (77%) too low, the 5 splittings on the surface 0.29 eV (31%) too low and the 3 recombinations 0.28 eV (22%) too high. In rev-vdW-DF2, 29 differences between them of over 0.2 eV (0.87 on average) were 58% off, and 86% had the right sign. So rev-vdW-DF2 missed our pass mark (0.2 eV and 25%, with differences under 50% off and 85% right in sign). RPBE met it. Trends between faces are barely tested. No measured case had a halogen, a precursor or a large ligand, or was on Mo or a silicide.", "In all 26 whole reactions that were checked against tabulated enthalpies (of metal halides, carbonyls and RuO₄), all four methods put the way from the gaseous precursor to the film too far uphill, by a mean 1.6 to 1.9 eV a molecule (47% to 57% of the mean size). Their spread doesn't show this error, and how it's shared among the steps is unknown.", "A random 162 steps were searched again on PET-MAD alone, about three times as hard and from another seed. In rev-vdW-DF2 its top was over 0.1 eV lower (about 14% of a typical barrier) in 24, and that much higher in 11. Only 10 of the lower ones were converged saddles that lead to the products, and those were at most 0.5 eV lower.", "As a test of the program alone, VASP made r²SCAN+rVV10 single points on the same structures for 1099 steps of smaller fragments without spin. Its barriers differed from our DFT code's by a mean 0.004 eV (0.6% of their mean size), and by at most 0.03."], "outcome": "On the lowest proposed path DFT found no saddle, and its start relaxed straight to the products. The top is no stationary point: DFT relaxed it with its reacting coordinates held where PET-MAD's path was highest, and with springs on any other bond within the adsorbate that was about to part.", "top_above_the_reactants_eV": {"rev-vdW-DF2": 0.01, "r²SCAN+rVV10": 0.17, "optB88-vdW": -0.02, "RPBE": 0.08, "range": "0.19 eV, of values near zero (0.19 eV without RPBE)"}, "top_above_the_free_molecule_eV": {"rev-vdW-DF2": -3.81, "r²SCAN+rVV10": -4.03, "optB88-vdW": -4.06, "RPBE": -2.03, "range": "2.03 eV, 58% of their mean size (0.25 eV without RPBE)", "signs": "agree"}, "reaction_energy_eV": {"rev-vdW-DF2": -1.61, "r²SCAN+rVV10": -1.72, "optB88-vdW": -1.6, "RPBE": -1.86, "range": "0.26 eV, 15% of their mean size (0.12 eV without RPBE)", "signs": "agree"}, "rates": {"about": "By transition-state theory, at kT/h over the highest in free energy of the top and the two sides, with no tunnelling, diffusion or count of equivalent paths. Where two fragments meet, a constant is per site, and is to be multiplied by both coverages. The adsorbate's atoms vibrate harmonically on a rigid slab, with imaginary modes and those under 50 cm⁻¹ raised to that, which understates the entropy of what is loosely bound.", "°C": [200, 300, 400], "forward": {"rev-vdW-DF2_zero_point_change_to_the_top_eV": -0.07, "rev-vdW-DF2_prefactor_over_the_top_at_300_°C_per_s": "2.4e+12", "log10_rate_constant_per_s": {"rev-vdW-DF2": [13.0, 12.9, 12.9], "r²SCAN+rVV10": [11.3, 11.5, 11.7], "optB88-vdW": [13.0, 13.1, 13.1], "RPBE": [12.3, 12.3, 12.4], "range": [1.7, 1.6, 1.4], "range_without_RPBE": [1.7, 1.6, 1.4]}}, "backward": {"rev-vdW-DF2_zero_point_change_to_the_top_eV": -0.15, "rev-vdW-DF2_prefactor_over_the_top_at_300_°C_per_s": "2.7e+11", "log10_rate_constant_per_s": {"rev-vdW-DF2": [-4.3, -1.5, 0.5], "r²SCAN+rVV10": [-7.2, -3.9, -1.6], "optB88-vdW": [-4.2, -1.3, 0.8], "RPBE": [-7.7, -4.3, -2.0], "range": [3.5, 3.0, 2.8], "range_without_RPBE": [3.0, 2.6, 2.4]}}, "from_the_gas": {"about": "Of an ideal gas that is trapped at every collision, and then either leaves or takes this step, on 15 sites a nm².", "collisions_per_site_and_s_at_10_Pa": [6500.0, 5900.0, 5500.0], "log10_chance_per_collision": {"rev-vdW-DF2": [0.0, 0.0, 0.0], "r²SCAN+rVV10": [0.0, 0.0, 0.0], "optB88-vdW": [0.0, 0.0, 0.0], "RPBE": [0.0, 0.0, 0.0], "range": [0.0, 0.0, 0.0], "range_without_RPBE": [0.0, 0.0, 0.0]}}}, "in_rev-vdW-DF2": {"apart": {"NiCp(NO)*": "Ni to 3 Al; C to 1 Al (×3); N to 1 Al; O to 1 Al", "Ni(Cp)*": "Ni to 4 Al and 1 Ni", "NO*": "N to 2 Al; O to 2 Al"}, "along_the_path": {"top": {"eV_against_the_top_on_the_structures_mesh": 0.0, "parting_Ni1–N12_Å": 2.32, "bonded": "Ni to 4 Al; C to 1 Al (×5); N to 2 Al; O to 2 Al"}, "after": {"eV_against_the_top_on_the_structures_mesh": -0.69, "parting_Ni1–N12_Å": 3.4, "bonded": "Ni to 4 Al and 1 Ni; C to 1 Al (×3); N to 2 Al; O to 2 Al"}}, "at_the_top": {"bonds_to_the_slab_Å": {"Ni1–Al(s)": [2.26, 2.45, 2.51, 2.81], "C2–Al(s)": [2.05], "C4–Al(s)": [2.04], "C6–Al(s)": [2.07], "C8–Al(s)": [2.49], "C10–Al(s)": [2.54], "N12–Al(s)": [2.0, 2.01], "O13–Al(s)": [1.9, 1.9]}, "own_bonds_Å": {"C2–C4": 1.56, "C4–C6": 1.57, "C6–C8": 1.48, "Ni1–C10": 2.01, "C2–C10": 1.5, "C8–C10": 1.41, "Ni1–H11": 1.79, "C10–H11": 1.15, "N12–O13": 1.6}, "bader_charge_e": -5.01, "bader_charges_e": {"Ni1": -0.58, "C2": -0.55, "C4": -0.59, "C6": -0.55, "C8": -0.22, "C10": -0.24, "N12": -1.2, "O13": -1.18}, "work_function_eV": {"clean": 4.22, "with_it": 4.12}, "largest_move_of_a_slab_atom_Å": 0.34, "wavenumbers_cm-1": "36 96 144 186 194 223 238 251 311 351 374 391 400 444 485 537 556 679 723 748 795 801 868 885 934 949 968 995 1046 1126 1189 1209 1258 1372 2442 2915 2944 2979 3075", "structure_Å": "Ni1 0.00 0.00 1.38; C2 0.18 2.82 1.99; H3 -0.66 2.99 2.67; C4 1.26 3.96 1.96; H5 1.15 4.63 2.82; C6 2.63 3.21 2.02; H7 3.35 3.62 2.74; C8 2.31 1.79 2.28; H9 3.04 1.05 2.60; C10 0.92 1.55 2.27; H11 0.51 0.71 2.94; N12 -0.99 -2.10 1.27; O13 -2.43 -1.39 1.20; Al(s) -0.51 2.45 0.09; Al(s) 1.87 0.82 0.03; Al(s) -2.10 0.04 0.00; Al(s) 0.28 -1.60 -0.19; Al(s) 1.11 4.87 0.14; Al(s) 3.46 3.28 0.12; Al(s) -1.23 -3.71 0.10; Al(s) -3.62 -2.22 -0.02"}}, "doubts": ["Some of these results are doubtful; see the notes after them."], "notes_on_the_results": {"doubts": ["NiCp(NO)* has a ring that lies on the slab, and holds its Ni by only one carbon, so it's well on the way to splitting.", "On PET-MAD the molecule broke as it landed in 32 of 112 tries, so it probably also has a faster way to split than this one."]}, "run_times": ["a search for a fragment's poses with the learned potential PET-MAD (97 atoms): 1,179 s on 16 vCPUs (Intel Xeon).", "a search for a step's saddles with the learned potential PET-MAD (97 atoms): 2,662 s on 16 vCPUs (Intel Xeon).", "rev-vdW-DF2 search for a saddle and its ends in our DFT code, with the learned potential PET-MAD choosing the steps, 2 runs (97 atoms): 635 to 1,255 s each on 16 vCPUs (AMD EPYC, Intel Xeon).", "rev-vdW-DF2 relaxation of a slab in our DFT code (84 atoms): 53 s on 16 vCPUs (Intel Xeon).", "rev-vdW-DF2 single point on a slab in our DFT code, with a search for lower electronic states, 3 runs (84 to 97 atoms): 25 to 516 s each on 16 vCPUs (AMD EPYC, Intel Xeon).", "r²SCAN+rVV10 single point on a slab in our DFT code, with a search for lower electronic states, 2 runs (84 to 97 atoms): 214 to 370 s each on 16 vCPUs (Intel Xeon).", "optB88-vdW single point on a slab in our DFT code, with a search for lower electronic states, 2 runs (84 to 97 atoms): 37 to 50 s each on 16 vCPUs (AMD EPYC).", "RPBE single point on a slab in our DFT code, with a search for lower electronic states, 2 runs (84 to 97 atoms): 39 to 58 s each on 16 vCPUs (AMD EPYC, Intel Xeon).", "searches for saddles and their ends with a learned potential, and not DFT (97 atoms): 10 s on one shared H100.", "rev-vdW-DF2 force constants of an adsorbate by finite differences in our DFT code, 3 runs (97 atoms): 256 to 852 s each on 16 vCPUs (AMD EPYC, Intel Xeon)."]}